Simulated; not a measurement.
{"formula": "BaMg2Bi2", "space_group": "P-3m1", "property": "point defect", "of": {"defect": "interstitial Ba"}, "method": {"name": "r²SCAN+rVV10 supercell at one k-point, searched from several starting structures in PBEsol, corrected for its size, and set against HSE06's band edges", "program": "VASP 6.6.1, with our DFT code for the band edges and the permittivity, and pydefect 0.10.1 for the correction", "known_error": "This sort of defect wasn't checked systematically, but donors' levels deeper than 0.1 eV were 0.4 eV from measured ones on average, and anion vacancies' 0.6 eV; formation energies were 0.5 eV off for Schottky and Frenkel pairs, nearly all in halides, and a like calculation of neutral oxygen vacancies was 0.8 eV off."}, "notes": ["Charges from +2 to 0 were calculated, in a supercell of 50 atoms whose images lie 11.8 Å apart. There, at one mean-value k-point, away from Γ, VASP relaxed eight defect structures with PBEsol, and then, with r²SCAN+rVV10, the best at each charge that the defect held. A relaxation stops, often at its first step in the second functional, once it is predicted to gain under 4 meV more in the first or 8 meV in the second, and that gain is counted. One that runs out of steps may have up to 50 meV left. The size correction (after Kumagai and Oba) uses a static permittivity of 15.5 to 17.2 by axis.", "Only its likeliest places were calculated, so a lower one may have been missed. Only the nearest neighbours are listed, so longer bonds may be left out.", "The remaining notes are on the crystal's structure and ground state.", "The ground state's two gaps alone don't show whether spin–orbit coupling has inverted the bands.", "Without spin–orbit coupling, the gap in r²SCAN+rVV10 of a compound of Pb, Bi or Po can be far wider than the real one, as it is in PbTe and Bi₂Te₃.", "With spin–orbit coupling a gap in r²SCAN+rVV10 is usually too narrow, unless the bands are inverted, so it needn't be nearer the real one than the gap without."], "caution": "Some of these results are doubtful; see the notes after them.", "structure": {"cell": {"a": 4.864, "c": 8.247}, "sites": [["Ba", "1a", 0, 0, 0], ["Mg", "2d", "1/3", "2/3", 0.3778], ["Bi", "2d", "1/3", "2/3", 0.7357]], "relaxed_in": "r²SCAN+rVV10", "starting_structure": "a measured one from the Crystallography Open Database"}, "values": {"host_band_gap_eV": 1.12, "stable_charges": [2, 1, 0], "further_charges_may_be_stable": true, "transition_levels": [{"charges": "+2/+1", "above_valence_band_eV": 1.1, "below_conduction_band_eV": 0.02, "kind": "shallow donor"}, {"charges": "+1/0", "above_valence_band_eV": 1.12, "below_conduction_band_eV": 0.0, "kind": "shallow donor"}], "formation_energy_with_fermi_level_at_valence_band_top_eV": {"+2": 0.52, "+1": 1.62, "0": 2.74}, "formation_energy_with_fermi_level_in_mid_gap_eV": 1.64, "growth_for_these_energies": {"favours_the_defect": "most", "chemical_potentials_from_elements_at_0_K_eV": {"Ba": -1.16}, "in_equilibrium_with": ["elemental Mg", "solid Ba₂MgBi₂ (structure by analogy)"]}, "opposite_growth": {"chemical_potentials_from_elements_at_0_K_eV": {"Ba": -2.93}, "in_equilibrium_with": ["elemental Bi", "solid Mg₃Bi₂ from the Materials Project"], "adds_to_formation_energy_eV": 1.76}}, "ground_state": {"method": "r²SCAN+rVV10", "program": "our DFT code", "energy_above_hull_meV_per_atom": 0, "magnetic_order": "none"}, "notes_on_the_results": {"notes": ["Aligned by the mean electrostatic potential, HSE06's valence-band top lies 0.15 eV below r²SCAN+rVV10's, and its conduction-band bottom level with r²SCAN+rVV10's, whose gap is 0.97 eV with the supercell's settings. These values leave out spin–orbit coupling, which narrows the ground state's gap by 0.59 eV. Unless it is said below, a deep level stays put while those edges move, so its depth changes by that edge's shift.", "The level (+2/+1) is shallow: no deeper state of its electron was found by a search that began in PBEsol, and a hydrogen-like model with a calculated band mass of 0.1 free-electron masses binds it by roughly 0.021 eV. The level (+1/0) is shallow: no deeper state of its electron was found by a search that began in PBEsol, and a hydrogen-like model with a calculated band mass of 0.1 free-electron masses binds it by under 0.01 eV.", "At a charge of +2, it has 6 Mg at 3.29 Å, 6 Bi at 3.45 Å and 2 Ba at 4.19 Å.", "From its element at 0 K, whatever else that would form, it costs 1.16 eV less.", "No run was made at a negative charge, since the search stops where PBEsol shows no level of the defect's own for more electrons, so such a state isn't ruled out."]}, "run_times": {"this_property": ["Our DFT code, r²SCAN single point, 2 runs (5 atoms): 4 s (75 k-points) and 6 s (288 k-points) on 4 vCPUs (AMD EPYC).", "Our DFT code, r²SCAN single point with band energies, 4 runs (5 atoms): from 5 s (75 k-points, bands at 12 k-points) to 8 s (75 k-points, bands at 68 k-points) on 4 vCPUs (AMD EPYC), summing to 26 s.", "Our DFT code, HSE06 single point with band energies (5 atoms, 144 k-points, bands at 2 k-points): 38 s on 16 vCPUs (AMD EPYC).", "Our DFT code, r²SCAN DFPT Γ-point phonons, permittivity and Born charges with their ground state (5 atoms, 196 k-points, 847-point k-mesh for the density and further k-points of its own for the field's response): 57 s on 16 vCPUs (AMD EPYC).", "pydefect, finite-size charge corrections, 7 runs: 2 s each on 4 vCPUs, summing to 14 s.", "Its runs, timed or not, include those on the perfect crystal, and any on an element, but not those behind its hull of competing phases."]}}